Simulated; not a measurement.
{"formula": "CaGaBi2", "space_group": "P4/nmm", "property": "optical response and colour of a metal", "method": {"name": "r²SCAN+rVV10", "program": "dft", "known_error": "In our tests on 21 metals, its reflectance near 633 nm missed the measured one by 4 percentage points in the median, but by 19 to 28 in copper, TiN and AuAl₂, and in an earlier test by 38 in VN."}, "notes": ["The spectrum is that of independent particles, without local fields or spin–orbit coupling. The free electrons' damping isn't calculated, but taken as 0.1 eV. The transitions between bands are smeared by 0.1 eV, and their lifetimes, which would smooth peaks and dips, are left out.", "A reflectance is a flat surface's at normal incidence, and the colour is that of its mirror reflection in daylight. They and ε are means over polarisations. The film is free-standing and has that mean ε, and the sunlight is AM1.5G. The sphere is far smaller than the wavelength, and a value for a range is a mean over photon energy.", "The lowest plasmon is taken as the first energy at which ε₁ rises through zero with an ε₂ under 2, or under 5 if that zero is sharp. The strongest peak of energy loss can lie far higher. Over 8 eV ε₁ often grazes zero, so the plasmon can be many eV wide, and another zero could have counted. Its energy hasn't been tested against measurement."], "values": {"unscreened_plasma_energy_of_free_electrons_eV": 5.35, "least_unscreened_plasma_energy_over_polarisations_eV": 1.82, "polarisation_of_plasmon_and_onset": "across c", "lowest_plasmon_eV": 13.26, "interband_onset_eV": null, "reflectance_percent": {"450 nm": 64, "550 nm": 64, "633 nm": 64, "650 nm": 63}, "permittivity_at_633_nm": {"ε1": -0.7, "ε2": 37}, "interband_ε2": {"0.5 eV": 38, "0.75 eV": 24, "1 eV": 17, "1.25 eV": 15, "1.5 eV": 20, "2 eV": 35, "3 eV": 19, "5 eV": 6.3}, "plasmonic_quality_−ε1/ε2_at_633_nm": 0.02, "colour_CIELAB": {"L*": 84, "a*": -1, "b*": 0, "C*": 1}, "sunlight_absorbed_by_an_opaque_piece_percent": 37, "daylight_through_a_10_nm_film_percent": 14, "width_of_hyperbolic_range_eV": 0.29, "absorption_of_a_small_sphere_in_water_um2_per_um3": {"400 to 700 nm": 10, "700 to 1350 nm": 4.4}, "mean_interband_ε2_from_800_to_2500_nm": 21}, "structure": {"origin_choice": 2, "cell": {"a": 4.753, "c": 9.834}, "sites": [["Ca", "2c", 0.25, 0.25, 0.2555], ["Ga", "2a", 0.75, 0.25, 0], ["Bi", "2b", 0.75, 0.25, 0.5], ["Bi", "2c", 0.25, 0.25, 0.8239]], "relaxed_in": "r²SCAN+rVV10", "starting_structure": "a calculated one from the Alexandria database"}, "ground_state": {"method": "r²SCAN+rVV10", "program": "dft", "energy_above_hull_meV_per_atom": 106, "magnetic_order": "none"}, "notes_on_the_results": {"notes": ["The free electrons' plasma energy is 5.35 eV (6.4 across c and 1.8 along c). The plasmon is given for light polarised across c, where the crystal conducts best. That polarisation's ε₁ first rises through zero at 1.38 eV, but with an ε₂ of 18 that is too damped to count as a plasmon. The lowest zero that is sharp, or has little loss, is the plasmon at 13.26 eV.", "Up to 8 eV, the mean ε₂ of the transitions between bands has a local peak of 38 at 1.9 eV. For light polarised across c, the ε₂ of the transitions between bands is already over 1 at 0.3 eV, the lowest energy that is looked at, so no onset is given. A clear window, in which it stays under 1 just above the plasmon, is looked for only where the plasmon lies under 5 eV.", "At 633 nm, by axis, ε is −5.1 + 38i across c and 8.1 + 35i along c. Depending on the polarisation, it reflects 66% across c and 60% along c, a contrast of 6 points.", "Between 0.5 and 5 eV, a small sphere of it in water absorbs with its most prominent peak at 1.32 eV, where its cross-section for each volume is 6.3 μm² per μm³ and ε is −3.8 + 17i for the polarisation that absorbs most. By 5 eV that cross-section has risen further, to 80. The sphere's plasmon needs ε₁ near −3.5 and a small ε₂.", "From 0.82 eV to 1.11 eV the crystal is hyperbolic: ε₁ is negative for one polarisation and positive for another, and in both larger in size than ε₂. The loss matters least at 1.04 eV, where ε is −24 + 20i across c and 20 + 17i along c. Its lower end is set by the positive ε₁, and just beyond it ε is 18 + 18i along c. Its upper end is set by the negative ε₁, and just beyond it ε is −18 + 18i across c."]}, "run_times": {"this_property": ["r²SCAN+rVV10 single point with independent-particle optics (8 atoms, 294 k-points, 147-point k-mesh for the optics, 127 bands, k·p interpolation between the k-points): 38 s on 4 vCPUs (AMD EPYC)."]}}